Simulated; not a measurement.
{"formula": "Cu6AuSn", "space_group": "P-6m2", "property": "plasma frequency and Fermi velocity", "method": {"name": "r²SCAN", "program": "The DFT code and BoltzTraP2 26.3.1", "known_error": "In our tests on 28 metals, its plasma frequencies missed the measured ones by 13% in the median and were mostly too high, most of all in the magnets Fe and FeSn, at 1.7 and 2.6 times the measured."}, "notes": ["BoltzTraP2 interpolated the bands from 812 irreducible k-points. The sums over the Fermi surface are at 300 K, without spin–orbit coupling. The plasma frequency is Drude's, unscreened. All electrons are taken to have one mean free path λ, which isn't calculated. Correlations that make electrons heavier are left out."], "structure": {"cell": {"a": 5.363, "c": 4.328}, "sites": [["Cu", "3j", 0.5084, 0.4916, 0], ["Cu", "3k", 0.8265, 0.1735, 0.5], ["Au", "1a", 0, 0, 0], ["Sn", "1d", "1/3", "2/3", 0.5]], "relaxed_in": "r²SCAN", "starting_structure": "a calculated one from the Alexandria database"}, "values": {"plasma_frequency_eV": 6.14, "rms_fermi_velocity_1e5_m_per_s": 7.8, "resistivity_times_mean_free_path_1e-16_ohm_m2": 11.3, "lowest_plasma_frequency_eV": 5.52, "highest_plasma_frequency_eV": 7.23, "resistivity_times_mean_free_path_along_best_axis_1e-16_ohm_m2": 8.29, "resistivity_times_mean_free_path_along_worst_axis_1e-16_ohm_m2": 13.9}, "ground_state": {"method": "r²SCAN", "program": "dft", "energy_above_hull_meV_per_atom": 32, "magnetic_order": "none"}, "notes_on_the_results": {"notes": ["The plasma frequency is 5.52 eV in the ab plane and 7.23 along c, with a root mean square of 6.14. On their own k-mesh, these sums have 0.32 states per eV and atom at the Fermi level.", "The resistivity times λ is 13.9 × 10⁻¹⁶ Ω m² in the ab plane and 8.29 along c, with a harmonic mean of 11.3.", "The remaining notes are on the crystal's structure and ground state.", "The crystal's relaxation began in space group Amm2 with 8 atoms in the primitive cell, and ended within 0.03 Å of the higher symmetry of space group P-6m2."]}, "run_times": {"this_property": ["r²SCAN single point with band energies (8 atoms, 420 k-points, bands at 135 k-points): 33 s on 4 vCPUs (AMD EPYC).", "r²SCAN single point with band energies, 4 runs (8 atoms, 420 k-points): from 14 s (bands at 301 k-points) to 34 s (bands at 812 k-points) on 16 vCPUs (AMD EPYC), summing to 90 s.", "BoltzTraP2, band interpolation and Boltzmann transport, 3 runs (8 atoms, 5 bands): from 13 s (301 irreducible k-points) to 16 s (812 irreducible k-points) on 4 vCPUs (AMD EPYC), summing to 45 s.", "Together these used 29 vCPU-minutes."]}}